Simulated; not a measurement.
{"formula": "MnGa", "space_group": "P4/mmm", "property": "Raman spectrum", "method": {"name": "harmonic modes at Γ, from force constants by displacements in r²SCAN", "program": "The DFT code, with our own scripts for the modes and their symmetries", "known_error": "In our tests on 8 metals, half of 23 measured Raman lines were met within 2.1%, but three were 13 to 15% off."}, "notes": ["Scattering by magnons is left out.", "The k-points can move a metal's low modes far: in our tests a denser mesh raised one by half in one metal, and made a large imaginary one real in another.", "The remaining notes are on the crystal's structure and ground state.", "r²SCAN can give a metal moments that are too large, or that the real one lacks, and can choose the wrong order.", "r²SCAN's large moments on Mn made several metals' volumes over 5% too large in our tests."], "caution": "The crystal's structure or ground state is in some doubt; see the notes after the results.", "values": {"lines_allowed_by_symmetry": 0, "strongest_line_cm-1": null, "strongest_line_percent_of_area": null, "strongest_line_efficiency_1e-9_per_cm_per_sr": 0, "total_efficiency_1e-9_per_cm_per_sr": 0, "lines": [], "optical_modes_by_where_symmetry_allows_them": {"infrared": "A2u + Eu"}}, "structure": {"cell": {"a": 2.78, "c": 3.654}, "sites": [["Mn", "1a", 0, 0, 0], ["Ga", "1d", 0.5, 0.5, 0.5]], "relaxed_in": "r²SCAN", "starting_structure": "a calculated one from the Materials Project"}, "ground_state": {"method": "r²SCAN", "program": "dft", "energy_above_hull_meV_per_atom": 0, "magnetic_order": "antiferromagnetic"}, "notes_on_the_results": {"notes": ["There is no first-order Raman line. Weaker scattering by pairs of phonons isn't calculated.", "A separate calculation of its harmonic spectrum, by frozen waves, found no imaginary mode at its own wavevectors.", "The remaining notes are on the crystal's structure and ground state.", "Against the structure on which the magnetic orders were first compared, the lowest one's relaxation strains the crystal by up to 3.6%."]}, "run_times": {"this_property": ["r²SCAN finite-difference Γ-point phonons with their ground state (4 atoms, 3,468 k-points, spin-polarised): 2.4 min on 16 vCPUs (AMD EPYC)."]}}